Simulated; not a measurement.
{"formula": "Rb2GeS3", "space_group": "C2/m", "property": "doping limits", "method": {"name": "r²SCAN+rVV10 supercells of the charged native defects, at one k-point, corrected for their size, and set against HSE06's band edges", "program": "VASP 6.6.1, with our DFT code for the band edges and the permittivity, and pydefect 0.10.1 for the correction", "known_error": "Where two crystals' limits differed by 0.75 eV or more, the one with the lower value had reached the higher measured carrier density in 26 of 26 p-type pairs, mostly against three oxides, and 36 of 47 n-type ones, and in wide gaps the limits can be too hopeful by 0.7 eV or more."}, "notes": ["A limit is the Fermi level at which the first of these native defects costs nothing, and says nothing of whether a dopant dissolves or is shallow.", "The remaining notes are on the crystal's structure and ground state.", "The gap in r²SCAN+rVV10 is typically 20 to 30% too narrow, by our tests."], "caution": "Some of these results are doubtful; see the notes after them.", "values": {"host_band_gap_eV": 3.39, "p_type_limit_above_valence_band_eV": null, "n_type_limit_below_conduction_band_eV": 0.26, "growth_for_these_limits": "the best for each doping", "are_only_lower_bounds": true}, "structure": {"cell": {"a": 13.328, "b": 6.864, "c": 9.581, "beta": 124.89}, "sites": [["Rb", "4i", 0.082, 0, 0.3626], ["Rb", "4i", 0.3059, 0, 0.1844], ["Ge", "4i", 0.3804, 0, 0.8144], ["S", "4g", 0, 0.2552, 0], ["S", "4i", 0.2035, 0, 0.7739], ["S", "4i", 0.3873, 0, 0.5949]], "relaxed_in": "r²SCAN+rVV10", "starting_structure": "a measured one from the Crystallography Open Database"}, "ground_state": {"method": "r²SCAN+rVV10", "program": "our DFT code", "energy_above_hull_meV_per_atom": 0, "magnetic_order": "none"}, "notes_on_the_results": {"notes": ["The limits are from vacancies of Rb, Ge and S; the vacancy of a whole Ge₂S₆ ion; interstitial Rb, Ge and S; the antisites S on Rb, S on Ge, Rb on S, Ge on Rb and Ge on S. Net charges are in brackets, with any spin. With its electrons paired, each is taken at its usual charges, or, if it has none, at growing charges of both signs, up to one that is too great for it, and beyond 4 only as far as its ions' full charges lead. Unpaired electrons are tried where one of those states has a level for them. A listed state needn't be the defect's stable one anywhere in the gap, and at a high charge may include carriers that the host traps beside it. No molecular ion was calculated as an interstitial. The supercell has 48 atoms, and its images lie 11.8 Å apart. There, at one mean-value k-point, away from Γ, VASP relaxed 86 defect structures with PBEsol, and then, with r²SCAN+rVV10, each defect's best at each charge that it held. A relaxation stops, often at its first step in the second functional, once it is predicted to gain under 4 meV more in the first or 8 meV in the second, and that gain is counted. One that runs out of steps may have up to 50 meV left. The size correction (after Kumagai and Oba) uses a static permittivity of 6.2 to 7.6 by axis.", "Aligned by the mean electrostatic potential, HSE06's valence-band top lies 0.43 eV below r²SCAN+rVV10's, and its conduction-band bottom 0.33 eV above r²SCAN+rVV10's, whose gap is 2.64 eV with the supercell's settings. The chemical potentials are bounded by the crystal's competing phases, calculated in our DFT code with r²SCAN+rVV10 at 0 K. Any lower form of its own formula is ignored.", "p-type limit: not settled, since the whole cell rearranged around interstitial Ge (4+), interstitial Ge (3+) and one form of Ge on Rb (3+), which might pin first. The structures that did settle put it at −0.08 eV or more, counted from the valence-band top into the gap. Only with the Fermi level at that value would the S vacancy (2+), the Ge₂S₆ vacancy (4+) and S on Rb (+) cost nothing. This is with chemical potentials, counted from the elements at 0 K, of −2.35 eV for Rb, −1.44 eV for Ge and −0.20 eV for S.", "In that growth, with the Fermi level at the valence-band top, the formation energies, in the order in which the donors would pin it, are 0.16 eV for the S vacancy (2+), 0.32 eV for the Ge₂S₆ vacancy (4+), 0.08 eV for S on Rb (+), 0.36 eV for Ge on Rb (3+), 0.39 eV for Ge on Rb (2+, spin 1/2), 0.75 eV for Rb on S (3+), 0.58 eV for interstitial Ge (2+), 0.30 eV for Ge on Rb (+), 0.71 eV for S on Ge (2+), 0.75 eV for Rb on S (2+, spin 1/2), 1.52 eV for Ge on Rb (4+, spin 1/2), 0.42 eV for interstitial Rb (+), 1.52 eV for S on Rb (3+), 0.56 eV for the S vacancy (+, spin 1/2), 0.95 eV for S on Ge (+, spin 1/2), 1.33 eV for Rb on S (+) and 2.44 eV for interstitial Ge (+, spin 1/2). Where a defect costs more at a greater charge, by these energies it never takes that charge with the Fermi level in the gap. Around the S vacancy (2+), its nearest Ge (at first 2.16 Å away) moves about 0.7 Å outwards.", "n-type limit: 0.26 eV, counted from the conduction-band bottom into the gap. With the Fermi level there, the Rb vacancy (−) costs nothing. This is in the growth that favours n-type doping most, with chemical potentials, counted from the elements at 0 K, of −1.86 eV for Rb, −0.55 eV for Ge and −0.83 eV for S, in equilibrium with solid Rb₄GeS₄ (structure by analogy) and solid Rb₃GeS₃ (structure by analogy). The limit depends on how stable solid Rb₃GeS₃ really is, for which only a predicted structure was used.", "In that growth, with the Fermi level at the conduction-band bottom, the formation energies, in the order in which the acceptors would pin it, are −0.26 eV for the Rb vacancy (−), 0.58 eV for the S vacancy (2−), 1.11 eV for S on Rb (3−), 2.12 eV for the Ge vacancy (4−), 1.65 eV for the Ge vacancy (3−, spin 1/2), 2.35 eV for S on Rb (4−, spin 1/2), 1.47 eV for interstitial S (2−), 1.54 eV for S on Rb (2−, spin 1/2), 0.80 eV for the S vacancy (−, spin 1/2), 1.98 eV for Ge on S (2−), 1.16 eV for S on Rb (−), 1.77 eV for Ge on S (−, spin 1/2), 1.90 eV for interstitial S (−, spin 1/2) and 2.56 eV for Rb on S (−). Where a defect costs more at a greater charge, by these energies it never takes that charge with the Fermi level in the gap. For a lower form of interstitial S (2−), a lower form of Rb on S (−) and Rb on S (3−) there is only a rough estimate from PBEsol, by which each would pin the Fermi level later. Around the Rb vacancy (−), its 7 nearest S (at first 3.24 to 3.46 Å away) move about 0.05 Å outwards, and its nearest Ge (at first 3.85 Å away) moves by under 0.05 Å on average.", "HSE06 often falls short in a gap this wide. DD-RSH-CAM, a hybrid whose exact exchange follows the crystal's screening in r²SCAN, puts the band edges 4.8 eV apart, by our DFT code and without spin–orbit coupling. With its edges in place of HSE06's, the same defects would give an n-type limit of 0.88 eV. In our tests on four oxides and nitrides, published n-type limits lay within about 0.2 eV of DD-RSH-CAM's, and three p-type ones between the two hybrids'.", "S on Rb (2+) is left out, since it doesn't hold that charge here, and takes electrons from the valence band or from distant atoms. Whether a defect holds a charge was tested only in PBEsol or r²SCAN, so a state that is left out might be held with the Fermi level between r²SCAN's band edge and HSE06's. A hole or an electron in a wide orbital that is made of a band's own states is taken to move with that band's edge from r²SCAN to HSE06. The formation energies above include that change, which is 0.43 eV for Ge on Rb (4+, spin 1/2), 0.33 eV for interstitial S (−, spin 1/2) and 0.33 eV for S on Rb (4−, spin 1/2).", "A self-trapped electron in the perfect crystal, which isn't counted here, costs nothing with the Fermi level 0.36 eV below the conduction-band bottom, so by this method it pins the Fermi level there first.", "The remaining notes are on the crystal's structure and ground state.", "Learned potentials relaxed some other structures of this formula and put them higher, and DFT didn't calculate them, so one may still be lower."]}, "run_times": {"this_property": ["Our DFT code, r²SCAN single point, 2 runs (12 atoms): 7 s (30 k-points) and 13 s (108 k-points) on 4 vCPUs (AMD EPYC).", "Our DFT code, r²SCAN single point with band energies (12 atoms, 30 k-points, bands at 69 k-points): 7 s on 16 vCPUs (AMD EPYC).", "Our DFT code, r²SCAN single point with band energies (12 atoms, 30 k-points, bands at 11 k-points): 9 s on 4 vCPUs (AMD EPYC).", "Our DFT code, HSE06 single point with band energies (12 atoms, 30 k-points, bands at 2 k-points): 1.7 min on 16 vCPUs (Intel Xeon).", "Our DFT code, r²SCAN single point with band energies (12 atoms, 60 k-points, bands at 4 k-points): 12 s on 4 vCPUs (Intel Xeon).", "Our DFT code, r²SCAN DFPT Γ-point phonons, permittivity and Born charges with their ground state (12 atoms, 45 k-points, further k-points of its own for the field's response): 37 s on 16 vCPUs (Intel Xeon).", "pydefect, finite-size charge corrections, 117 runs: 2 to 3 s each on 4 vCPUs, summing to 4.0 min.", "Our DFT code, r²SCAN DFPT permittivity and Born charges with their ground state (12 atoms, 45 k-points, further k-points of its own for the field's response): 94 s on 4 vCPUs (Intel Xeon Platinum 8488C).", "Our DFT code, RPA@r²SCAN dielectric matrix at one q-point with its ground state (12 atoms, 3 k-points, 1,500 empty bands, 150 eV screening cutoff): 66 s on 16 vCPUs (Intel Xeon).", "Our DFT code, DD-RSH-CAM single point (12 atoms, 30 k-points): 1.8 min on 16 vCPUs (Intel Xeon).", "Our DFT code, DD-RSH-CAM's screened stand-in single point with band energies (12 atoms, 30 k-points, bands at 2 k-points): 2.8 min on 16 vCPUs (Intel Xeon).", "Its runs, timed or not, include those on the perfect crystal, and any on an element, but not those behind its hull of competing phases."]}}